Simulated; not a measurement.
{"formula": "YZnSi", "space_group": "I4_1md", "property": "optical response and colour of a metal", "method": {"name": "r²SCAN", "program": "dft", "known_error": "In our tests on 21 metals, its reflectance near 633 nm missed the measured one by 4 percentage points in the median, but by 19 to 28 in copper, TiN and AuAl₂, and in an earlier test by 38 in VN."}, "notes": ["The spectrum is that of independent particles, without local fields or spin–orbit coupling. The free electrons' damping isn't calculated, but taken as 0.1 eV. The transitions between bands are smeared by 0.1 eV, and their lifetimes, which would smooth peaks and dips, are left out.", "A reflectance is a flat surface's at normal incidence, and the colour is that of its mirror reflection in daylight. They and ε are means over polarisations. The film is free-standing and has that mean ε, and the sunlight is AM1.5G. The sphere is far smaller than the wavelength, and a value for a range is a mean over photon energy. The dip is the lowest clear local minimum from 390 to 750 nm, and its place is only rough.", "The lowest plasmon is taken as the first energy at which ε₁ rises through zero with an ε₂ under 2, or under 5 if that zero is sharp. The strongest peak of energy loss can lie far higher. Over 8 eV ε₁ often grazes zero, so the plasmon can be many eV wide, and another zero could have counted. Its energy hasn't been tested against measurement."], "caution": "The crystal's structure or ground state is in some doubt; see the notes after the results.", "values": {"unscreened_plasma_energy_of_free_electrons_eV": 4.19, "least_unscreened_plasma_energy_over_polarisations_eV": 4.14, "polarisation_of_plasmon_and_onset": "none, as they are those of the mean ε", "lowest_plasmon_eV": 14.74, "interband_onset_eV": null, "reflectance_percent": {"450 nm": 41, "550 nm": 40, "633 nm": 41, "650 nm": 40}, "permittivity_at_633_nm": {"ε1": 5.8, "ε2": 13}, "dip_in_reflectance": {"wavelength_nm": 550, "reflectance_percent": 40}, "interband_ε2": {"0.5 eV": 20, "0.75 eV": 10, "1 eV": 20, "1.25 eV": 18, "1.5 eV": 13, "2 eV": 13, "3 eV": 12, "5 eV": 11}, "colour_CIELAB": {"L*": 70, "a*": 0, "b*": 0, "C*": 0}, "sunlight_absorbed_by_an_opaque_piece_percent": 53, "daylight_through_a_10_nm_film_percent": 34, "width_of_hyperbolic_range_eV": 0.0, "absorption_of_a_small_sphere_in_water_um2_per_um3": {"400 to 700 nm": 14, "700 to 1350 nm": 8.2}, "mean_interband_ε2_from_800_to_2500_nm": 16}, "structure": {"cell": {"a": 4.07, "c": 14.209}, "sites": [["Y", "4a", 0, 0, 0], ["Zn", "4a", 0, 0, 0.4173], ["Si", "4a", 0, 0, 0.583]], "relaxed_in": "r²SCAN", "starting_structure": "a calculated one from the Alexandria database"}, "ground_state": {"method": "r²SCAN", "program": "dft", "energy_above_hull_meV_per_atom": 14, "magnetic_order": "none"}, "notes_on_the_results": {"notes": ["The free electrons' plasma energy is 4.19 eV (4.2 across c and 4.1 along c). The mean ε₁ first rises through zero at 0.84 eV, but with an ε₂ of 18 that is too damped to count as a plasmon. The lowest zero that is sharp, or has little loss, is the plasmon at 14.74 eV.", "Up to 8 eV, the mean ε₂ of the transitions between bands has local peaks of 20 at 1.1 eV and 14 at 3.7 eV. It is already over 1 at 0.3 eV, the lowest energy that is looked at, so no onset is given. A clear window, in which it stays under 1 just above the plasmon, is looked for only where the plasmon lies under 5 eV.", "The absorption of a small sphere of it in water has no strong, clear peak between 0.5 and 5 eV, but rises to 47 μm² per μm³ by 5 eV. The sphere's plasmon needs ε₁ near −3.5 and a small ε₂.", "From 0.90 eV to 1.51 eV, ε₁ is negative for one polarisation and positive for another, and that is the widest of several such stretches. But to count as hyperbolic it has to be larger in size than ε₂ in both, and no such range is 0.05 eV wide. Within that stretch it comes nearest at 1.07 eV, where ε is 3.8 + 20i across c and −5.0 + 24i along c.", "The remaining notes are on the crystal's structure and ground state.", "The crystal lies 14 meV per atom above another structure of this formula, one built by analogy with a form of YZnGe, in space group P6_3/mmc."]}, "run_times": {"this_property": ["r²SCAN single point with independent-particle optics (6 atoms, 512 k-points, 73 bands, k·p interpolation between the k-points): 73 s on 4 vCPUs (Intel Xeon)."]}}